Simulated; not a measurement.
{"formula": "Bi6Cr2O15", "space_group": "Ccc2", "property": "relaxed structure and formation energy", "method": {"name": "r²SCAN", "program": "dft", "known_error": "On oxides and halides in our tests, it missed measured formation enthalpies by 0.07 eV per atom and volumes by 1% on average. Its competing phases and elements may have used one too. Put on one zero, their energies agreed within 0.13 meV per atom in nine of ten, but about one magnetic run in fifty ended in another state."}, "notes": ["A learned potential took the relaxation's first steps, and DFT finished it. No distortion of lower symmetry was looked for, except any that an order of spins or orbitals brings, so the crystal may be unstable against one.", "The values with spin–orbit coupling rest on a further run, with no atom moved. All the others leave it out. In our tests on four compounds of Pb, formation energies lay 0.12 eV per atom below measured enthalpies on average without the coupling, and 0.03 below with it.", "The hull is built from a list of measured and predicted phases of these elements, in the same method. Most of those were relaxed by a learned potential and then loosely by DFT, which in a few left the potential's cell as it was.", "In our tests the cohesive energies of 22 transition metals missed by 0.4 eV per atom on average, and a compound carries its elements' errors in proportion.", "Without spin–orbit coupling, which lowers free atoms of Tl, Pb, Bi and Po, the cohesive energy is too high.", "A label such as Bi1 counts that element's sites, in the structure's order.", "Our list of phases has no other structure of this formula, so none was compared."], "values": {"formation_energy_eV_per_atom": -1.559, "energy_above_hull_meV_per_atom": 0, "cohesive_energy_eV_per_atom": 4.31, "band_gap_eV": 2.53, "gap_is_direct": false, "least_direct_gap_eV": 2.58, "density_g_per_cm3": 7.22, "volume_Å3_per_atom": 15.98, "magnetic_order": "none", "formation_energy_with_spin_orbit_eV_per_atom": -1.442, "band_gap_with_spin_orbit_eV": 2.57, "least_direct_gap_with_spin_orbit_eV": 2.6, "dimensions_of_bonding": 3, "is_polar": true, "nearest_neighbours_Å": {"Cr–O": 1.62, "Bi–O": 2.1}, "neighbours": {"Bi1": "6 O (4 at 2.10 to 2.42 and 2 at 2.84 to 2.91 Å) [2 more O at 3.19 to 3.20 Å]", "Bi2": "5 O (4 at 2.13 to 2.33 and 1 at 2.67 Å) [1 more O at 3.10 Å]", "Bi3": "5 O (3 at 2.13 to 2.20 and 2 at 2.49 to 2.66 Å) [2 more O at 3.13 to 3.15 Å]", "Cr": "4 O at 1.62 to 1.67 Å [CrO₄ tetrahedron]", "O1": "4 Bi (2 at 2.13 and 2 at 2.67 Å, the nearest two 121° apart)", "O2, O5 and O8": "3 Bi at 2.10 to 2.33 Å", "O3 and O7": "1 Cr at 1.65 to 1.67 Å and 2 Bi (1 at 2.42 to 2.49 and 1 at 2.84 to 2.91 Å)", "O4": "1 Cr at 1.62 Å", "O6": "1 Cr at 1.64 Å and 1 Bi at 2.66 Å (Cr–O–Bi 117°)"}, "shortest_distances_of_other_pairs_Å": {"Bi–Cr": 3.43, "Bi–Bi": 3.53}, "lowest_mixture_of_other_formulas": [{"formula": "Bi2CrO6", "space_group": "Aea2", "share_of_atoms": 0.652, "formation_energy_eV_per_atom": -1.564, "structure_is_by_analogy": true}, {"formula": "Bi8CrO15", "space_group": "P2_1/m", "share_of_atoms": 0.348, "formation_energy_eV_per_atom": -1.422}], "energy_above_that_mixture_meV_per_atom": -45}, "structure": {"cell": {"a": 12.466, "b": 19.912, "c": 5.921}, "sites": [["Bi", "8d", 0.0993, 0.2015, -0.0005], ["Bi", "8d", 0.1081, 0.0642, 0.3989], ["Bi", "8d", 0.1817, 0.4326, 1], ["Cr", "8d", 0.131, 0.3378, 0.5285], ["O", "4a", 0, 0, 0.2231], ["O", "8d", 0.0104, 0.1568, 0.2768], ["O", "8d", 0.0493, 0.275, 0.5871], ["O", "8d", 0.0679, 0.4088, 0.5349], ["O", "8d", 0.1555, 0.097, 0.0517], ["O", "8d", 0.1867, 0.3279, 0.2794], ["O", "8d", 0.2245, 0.3408, 0.7301], ["O", "8d", 0.2478, 0.4982, 0.2642]], "relaxed_in": "r²SCAN", "before_relaxation": {"source": "a calculated one from the Materials Project", "space_group": "Ccc2", "cell": {"a": 12.405, "b": 19.931, "c": 5.882}, "sites": [["Bi", "8d", 0.1009, 0.2012, 0], ["Bi", "8d", 0.109, 0.0638, 0.4036], ["Bi", "8d", 0.1793, 0.4318, 0.9992], ["Cr", "8d", 0.1309, 0.3366, 0.5252], ["O", "4a", 0, 0, 0.2195], ["O", "8d", 0.0122, 0.1561, 0.2806], ["O", "8d", 0.0501, 0.2736, 0.5935], ["O", "8d", 0.0664, 0.4077, 0.5309], ["O", "8d", 0.1564, 0.0967, 0.0511], ["O", "8d", 0.1839, 0.3255, 0.2705], ["O", "8d", 0.2277, 0.3411, 0.723], ["O", "8d", 0.2456, 0.4981, 0.2625]]}}, "notes_on_the_results": {"notes": ["Through its 6 O, Bi1 shares edges with 4 Bi, and corners with 1 Bi (Bi–O–Bi 119°) and 3 Cr. Through its 5 O, Bi2 shares edges with 3 Bi, and corners with 6 Bi (Bi–O–Bi 109 to 119°). Through its 5 O, Bi3 shares edges with 2 Bi, and corners with 3 Bi (Bi–O–Bi 115 to 135°) and 2 Cr. Through its 4 O, Cr shares corners with 5 Bi.", "The formation energy is relative to rhombohedral Bi, antiferromagnetic bcc Cr and O₂ molecules.", "The relaxed crystal is itself among the listed phases, one from the Materials Project, and the Materials Project or the COD lists a sample in its space group.", "No moments survive from a start with parallel spins.", "The band gap is indirect, from a point near k = (0.6, 0, 0) to Γ. The least direct gap lies at a point near k = (0.49, 0, 0). Here k is in the reciprocal axes of the conventional cell.", "Without spin–orbit coupling, a wide gap in r²SCAN of an oxide of Bi is typically within about 10% of the measured edge of absorption."]}, "run_times": {"relaxation_and_ground_state": ["The learned potential PET-OMat, first guess at the structure, which DFT may not use (46 atoms): 8 s on 4 vCPUs (Intel Xeon).", "r²SCAN single point, 2 runs (46 atoms): 32 s (16 k-points, spin-polarised) and 42 s (72 k-points) on 16 vCPUs (AMD EPYC).", "r²SCAN single point (46 atoms, 12 k-points): 46 s on 4 vCPUs (AMD EPYC).", "r²SCAN relaxation (46 atoms, 16 k-points, 8 steps): 36 s on 16 vCPUs (AMD EPYC).", "r²SCAN single point with band energies, 3 runs (46 atoms, 16 k-points): from 30 s (bands at 14 k-points) to 74 s (bands at 59 k-points) on 16 vCPUs (AMD EPYC), summing to 2.5 min.", "r²SCAN+SOC single point with band energies (46 atoms, 12 k-points, bands at 13 k-points): 1.7 min on 16 vCPUs (AMD EPYC).", "Together these used 1.7 vCPU-hours."]}}